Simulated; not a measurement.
{"formula": "Eu2Os3B5", "space_group": "C2", "property": "magnetic moments under pressure", "method": {"name": "r²SCAN, from cells of slightly less and more volume with the shape and atoms relaxed, at 0 K", "program": "dft", "known_error": "In our tests of r²SCAN on three strongly magnetic metals, the net moment's fall with pressure was within 12% of the measured one in two of them, but three times too small in YFe₂, and in 29 crystals whose d ln m/d ln V was 1 or more, another meta-GGA found no magnetic order in half, and typically differed by a factor of two in the rest."}, "notes": ["The values leave out spin–orbit coupling.", "The remaining notes are on the crystal's structure and ground state.", "r²SCAN puts Eu's filled 4f levels too high, which narrows the gap of a compound of divalent Eu or closes it, and its volume can be 5% too small. It also binds trivalent Eu too weakly, by about 0.6 eV for each Eu atom beyond its usual error, in our test against measurement.", "r²SCAN can choose the wrong magnetic order in a metal."], "values": {"log_moment_slope_with_log_volume": 0.04, "hydrostatic_bulk_modulus_GPa": 158}, "structure": {"cell": {"a": 10.685, "b": 4.059, "c": 8.054, "beta": 125.23}, "sites": [["Eu", "4c", 0.165, 0, 0.7648], ["Os", "2a", 0, 0.2157, 0], ["Os", "4c", 0.1326, 0.4848, 0.4042], ["B", "2b", 0, 0.4946, 0.5], ["B", "4c", 0.0259, 0.7223, 0.12], ["B", "4c", 0.1456, 0.0011, 0.3129]], "relaxed_in": "r²SCAN", "starting_structure": "a measured one from the Crystallography Open Database"}, "ground_state": {"method": "r²SCAN", "program": "dft", "energy_above_hull_meV_per_atom": 0, "magnetic_order": "antiferromagnetic"}, "notes_on_the_results": {"notes": ["With 2% less and more volume (steps of 0.02 in ln V), and the shape and atoms relaxed, in the same magnetic order, the pressure changes by +3.28 and −3.05 GPa, which is a bulk modulus of 158 GPa. Each 1% of volume changes a by 0.45%, b by 0.28% and c by 0.10%, and the angles too.", "The integral of the spin density's size, which is 1.41 μB per atom, changes by −0.09% when squeezed and by +0.08% when stretched, so d ln m/d ln V is 0.04.", "The remaining notes are on the crystal's structure and ground state.", "Spin–orbit coupling takes the ground state's density of states at the Fermi level from 0.57 to 0.70 per eV per atom."]}, "run_times": {"this_property": ["r²SCAN relaxation in a fixed cell, 9 runs (20 atoms, 288 k-points, spin-polarised): from 85 s (3 steps) to 2.7 min (4 steps) on 16 vCPUs (AMD EPYC), summing to 18 min."]}}